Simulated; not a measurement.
{"material": "amorphous C₅₇H₄₃ at 2.481 g/cm³", "nominal_atomic_percent": {"C": 57.0, "H": 43.0}, "how_its_cells_were_made": "Learned potentials (NEPs) cooled 6 melts of about 144 atoms (starting temperature 4000 K) at 8.8 K/ps, at the stated density. Of several coolings of each, the amorphous one of lowest energy was annealed by the learned potential PET-MAD. The amorphous ones were 6 from NEP89. VASP, in r²SCAN+rVV10 without spin, then relaxed each glass's atoms at 0 K. Springs hindered gas molecules from forming while it was hot. The density is an input. So fast a quench leaves far more dangling bonds than a real film has, and the composition may really crystallise or unmix.", "cell": "Number 4 of 6. One cell's values scatter about the glass's.", "atoms_in_the_cell": {"C": 82, "H": 62}, "structure": {"method": "A learned potential's quench, last relaxed in r²SCAN+rVV10 by our DFT code.", "cubic_cell_side_angstrom": 8.883, "positions_angstrom": {"C": [[0.58, 0.16, 5.71], [0.46, 7.45, 1.23], [8.3, 5.59, 6.97], [8.88, 0.97, 8.17], [7.74, 7.91, 3.24], [0.96, 6.52, 3.7], [7.27, 2.17, 0.53], [5.07, 8.71, 0.64], [6.89, 3.3, 6.32], [6.58, 4.57, 0.21], [7.94, 7.43, 1.77], [6.12, 4.39, 1.71], [1.48, 2.5, 7.21], [0.89, 0.87, 3.28], [0.38, 6.59, 6.52], [1.69, 0.14, 6.7], [2.62, 7.02, 7.48], [4.86, 4.56, 5.73], [8.76, 1.4, 5.83], [6.45, 6.98, 6.89], [4.68, 5.75, 8.14], [0.97, 8.74, 4.28], [6.72, 2.22, 1.9], [5.4, 6.99, 7.74], [0.07, 4.31, 6.66], [5.29, 7.9, 1.69], [0.02, 7.57, 4.16], [3.85, 8.2, 3.45], [0.16, 1.93, 3.51], [5.52, 4.53, 8.03], [8.3, 2.04, 4.76], [2.06, 3.14, 2.3], [5.07, 0.03, 5.67], [8.5, 4.01, 2.22], [7.22, 7.98, 6.2], [8.52, 1.38, 0.62], [8.05, 3.26, 7.31], [4.36, 3.45, 5.0], [0.68, 3.23, 2.99], [1.2, 0.11, 8.15], [7.66, 3.54, 8.8], [5.25, 2.18, 1.69], [0.03, 2.03, 7.15], [7.08, 3.53, 2.49], [6.62, 3.62, 3.91], [6.14, 1.0, 7.48], [4.53, 2.69, 2.82], [1.19, 6.7, 7.78], [2.52, 0.27, 0.09], [7.59, 3.29, 4.98], [1.57, 3.95, 6.87], [4.68, 8.17, 8.2], [3.12, 2.22, 2.91], [2.64, 4.5, 7.74], [4.24, 5.86, 0.7], [2.62, 4.54, 2.14], [5.29, 8.45, 3.05], [2.56, 7.88, 6.32], [3.1, 6.8, 0.78], [1.05, 3.79, 4.34], [8.8, 4.09, 0.73], [3.82, 4.57, 1.31], [3.52, 1.45, 8.78], [0.54, 7.69, 8.63], [3.4, 5.72, 7.31], [3.92, 5.64, 5.88], [3.23, 7.83, 8.59], [6.36, 7.86, 3.93], [8.61, 7.72, 5.77], [5.24, 6.52, 1.57], [5.33, 2.82, 4.06], [2.43, 1.47, 6.59], [4.9, 1.27, 0.6], [6.45, 8.71, 5.18], [5.85, 5.63, 2.49], [3.78, 1.49, 7.32], [4.87, 0.4, 7.11], [6.05, 4.5, 6.59], [6.94, 5.71, 6.37], [6.17, 1.51, 8.68], [4.84, 3.65, 1.69], [8.75, 4.23, 5.13]], "H": [[4.95, 3.63, 8.19], [5.63, 1.84, 4.39], [2.29, 0.22, 1.15], [3.93, 2.67, 5.61], [6.91, 0.75, 4.88], [1.83, 5.17, 1.77], [2.89, 4.97, 3.12], [1.55, 2.97, 4.82], [3.49, 8.25, 6.05], [5.44, 0.63, 3.03], [0.85, 6.47, 1.42], [3.12, 1.29, 2.37], [0.55, 5.64, 3.26], [2.36, 4.57, 8.78], [2.56, 1.64, 5.53], [3.48, 8.83, 4.22], [8.09, 0.31, 7.86], [8.38, 7.7, 8.31], [1.62, 6.2, 4.49], [6.94, 1.03, 6.79], [8.37, 0.53, 1.25], [1.96, 8.35, 4.24], [2.21, 7.34, 5.47], [1.77, 4.57, 4.27], [3.13, 5.56, 5.14], [1.09, 8.13, 1.78], [1.03, 6.07, 5.83], [3.69, 7.15, 3.73], [2.05, 4.08, 5.92], [8.15, 5.72, 8.02], [4.56, 0.79, 5.1], [0.85, 3.62, 0.47], [1.64, 6.95, 2.99], [8.48, 5.21, 4.75], [1.13, 5.73, 8.23], [7.32, 8.05, 1.13], [1.92, 2.76, 1.3], [0.04, 5.13, 0.47], [5.17, 5.39, 3.34], [7.84, 0.1, 3.11], [4.29, 2.42, 7.1], [7.06, 1.37, 2.48], [6.99, 5.57, 0.17], [2.88, 1.96, 3.93], [6.04, 6.89, 4.27], [6.21, 2.46, 6.36], [7.59, 6.44, 1.59], [6.74, 5.97, 2.96], [2.22, 6.25, 0.57], [2.98, 7.15, 1.78], [3.52, 3.82, 4.43], [3.37, 3.71, 7.72], [4.43, 6.58, 5.74], [0.41, 1.95, 1.1], [1.53, 0.84, 2.44], [3.13, 2.39, 0.25], [3.22, 8.41, 2.6], [1.67, 2.47, 8.28], [6.37, 4.64, 4.15], [7.02, 5.83, 5.3], [4.64, 7.98, 5.41], [8.45, 5.03, 2.55]]}}, "density": {"method": "It's an input.", "g_per_cm3": 2.48}, "pressure": {"method": "The static pressure at that density, in r²SCAN+rVV10 by our DFT code.", "known_error": "It was within 1.5 GPa of VASP's in 19 films. It depends on the quench, and isn't a prediction of a deposited film's stress.", "caution": "Some of these results are doubtful; see the notes after them.", "gpa": 33.1, "notes_on_the_results": {"caution": ["At this density the quenched network is strongly compressed, so the values below aren't those of a film that is free of stress."]}}, "thermal_conductivity": {"method": "Calculated by the harmonic theory of Allen and Feldman, in r²SCAN+rVV10 without spin, by our plane-wave PAW DFT code. That relaxed the cell's atoms again at its volume, to 0.003 eV/Å, and found its force constants by perturbation theory, at 500 eV and the k-point (¼, ¼, ¼). They were interpolated to 4×4×4 wavevectors. The long-ranged forces of the Born charges are left out in this cell, where the filled and empty levels at that k-point, which may be a defect's, lie within 0.5 eV, and the levels there are smeared by 0.05 eV. A mode's diffusivity sums its couplings to the others by the heat flux, and we gave that sum's delta function a Gaussian's standard deviation of 2.7 meV, which is four spacings of the lower half of the modes. The modes have Bose–Einstein statistics, and the structure is frozen at every temperature. Anharmonicity, the long free paths of sound waves, any electrons' heat and a film's interfaces are left out.", "known_error": "It failed its check, and can read far too low. For 17 films of silicon nitride, silicon and carbon at room temperature, it gave a median 0.7 of the measured value, and 0.4 to 1.0 for eight in ten. It told them apart no better than one constant does. Hydrogenated silicon came out at a third of the measured value, and a bulk diamond-like carbon at under a tenth. Three carbon films read 0.8 to 1.5 at room temperature, and 0.4 to 0.9 at 100 K.", "cautions": ["Some of these results are doubtful; see the notes after them."], "at_300_k_w_per_m_k": 1.53, "along_x_y_and_z_at_300_k_w_per_m_k": [1.62, 1.49, 1.46], "by_temperature_w_per_m_k": {"100 K": 0.391, "150 K": 0.711, "200 K": 1.02, "250 K": 1.29, "300 K": 1.53, "400 K": 1.9, "500 K": 2.16, "600 K": 2.34}, "notes_on_the_results": {"cautions": ["In this cell, halving or doubling the Gaussian changes the value at 100 K by 32%."]}}, "run_times": ["r²SCAN+rVV10 relaxation, perturbation theory and Allen–Feldman sums in our DFT code (144 atoms): 409 s on 16 vCPUs (AMD EPYC)."]}